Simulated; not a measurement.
{"formula": "CuAu4Zn2Sn", "space_group": "R-3m", "property": "electric field gradients and quadrupole couplings", "method": {"name": "r²SCAN", "program": "dft", "known_error": "These runs use's own PAW data, which differ from the ground state's."}, "notes": ["The gradients are for atoms at rest. Vzz is the tensor's principal value of largest size. A coupling is the size of eQVzz/h, for the isotope's tabulated quadrupole moment Q (Stone, IAEA, INDC(NDS)-0833, 2021). A site's number counts its element's sites in the structure's order.", "Spin–orbit coupling is left out, which can move the gradients at and beside Au and Sn. In our tests it moved some heavy elements' by next to nothing, and Bi's in Bi₂Se₃ by over half."], "caution": "Some of these results are doubtful; see the notes after them.", "values": {"sites": {"Cu": {"Vzz_1e21_V_per_m2": -0.44, "asymmetry": 0.0, "isotope": "63Cu", "quadrupole_coupling_size_MHz": 2.37, "highest_NQR_line_MHz": 1.18}, "Au1": {"Vzz_1e21_V_per_m2": 0.14, "asymmetry": 0.0, "Vzz_axis": "along c (towards a neighbouring Cu)", "isotope": "197Au", "quadrupole_coupling_size_MHz": 1.81, "highest_NQR_line_MHz": 0.904}, "Au2": {"Vzz_1e21_V_per_m2": 9.32, "asymmetry": 0.0, "Vzz_axis": "along c (towards a neighbouring Zn)", "isotope": "197Au", "quadrupole_coupling_size_MHz": 123, "highest_NQR_line_MHz": 61.6}, "Zn": {"Vzz_1e21_V_per_m2": 4.32, "asymmetry": 0.0, "isotope": "67Zn", "quadrupole_coupling_size_MHz": 12.7, "highest_NQR_line_MHz": 3.82}, "Sn": {"Vzz_1e21_V_per_m2": 9.66, "asymmetry": 0.0}}}, "structure": {"cell": {"a": 4.373, "c": 25.041}, "sites": [["Cu", "3a", 0, 0, 0], ["Au", "6c", 0, 0, 0.109], ["Au", "6c", 0, 0, 0.3722], ["Zn", "6c", 0, 0, 0.2648], ["Sn", "3b", 0, 0, 0.5]], "relaxed_in": "r²SCAN", "starting_structure": "a calculated one from the Alexandria database"}, "ground_state": {"method": "r²SCAN", "program": "dft", "energy_above_hull_meV_per_atom": 75, "magnetic_order": "none"}, "notes_on_the_results": {"notes": ["At Au1, a coarser mesh of k-points changes the gradient by 21%.", "By Löwdin's projections in the DFT code, Au1's d orbitals hold 9.73 electrons, and dxy + dx²−y² − (dxz + dyz)/2 − dz² is −0.02, with z along the axis of Vzz; Au2's d orbitals hold 9.78 electrons, and dxy + dx²−y² − (dxz + dyz)/2 − dz² is 0.00, with z along the axis of Vzz. These counts move charge from anions to cations, so they compare only between sites with like neighbours, and to about 0.03 electron. A positive imbalance makes Vzz more positive, but uneven p orbitals, which aren't counted, often outweigh it.", "The gradient at Au1 and Au2 is less sure than the known error says. Those of linear gold(I) were 11 to 38% too small, and those of square-planar gold(III) up to 1.9 mm/s off, most of all where the measured one is near zero.", "At Cu, Zn and Sn, a coarser mesh of k-points may change the gradient by up to a quarter, or by 0.04 × 10²¹ V/m² where it is small."]}, "run_times": {"this_property": ["r²SCAN single point with electric field gradients (8 atoms, 3,200 k-points): 72 s on 4 vCPUs (Intel Xeon).", "r²SCAN single point with electric field gradients on a coarser k-mesh as a check (8 atoms, 1,350 k-points): 44 s on 4 vCPUs (Intel Xeon).", "r²SCAN single point (8 atoms, 722 k-points): 36 s on 4 vCPUs (AMD EPYC).", "Together these used 10 vCPU-minutes."]}}